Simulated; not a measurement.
{"material": "ZrPd₃ on AlGaN₂(000-1)", "family": "contacts to nitride semiconductors", "design": {"semiconductor": "AlGaN2", "face": "(000-1)", "contact": "ZrPd3"}, "name": "ZrPd₃ on AlGaN₂(000-1)", "semiconductor": "AlGaN2", "semiconductor_face": "(000-1)", "contact": "ZrPd3", "contact_structure": "relaxed from COD 1523504", "contact_space_group": "P6_3/mmc", "spin": "none, so any magnetic order is left out", "terminating_element": null, "segregated_element": null, "method": "Periodic cells of alternating semiconductor and contact, each with two interfaces and its own orientation of the contact, which takes the strain. The learned potential PET-MAD chose each cell's endings and arrangement. Our DFT code then relaxed all but the semiconductor's middle in r²SCAN (PAW, 480 eV). A barrier joins r²SCAN's Fermi level to the bulk's HSE06 band edges through the electrostatic potential in that middle, with spin–orbit coupling in the valence edge. It is the named face's, and the interface energy is the mean of that face's and the opposite one's. The interface energy is against the bulk semiconductor and the strained contact, whose strain energy is the learned potential's, at the chemical potentials given, which are in the middle of any range that is left free, and against the pure element for any added atoms. That with no reservoir has each cell at the potentials that favour it least, of those that the two crystals allow with the difference between the two mixed elements held as given. A relaxation has settled once its forces are under 0.12 eV/Å and the next step promises under 0.03 eV, or once they are under 0.35 eV/Å and two steps have gained under 0.03 eV.", "check_against_measurements": {"summary": "This method failed its comparison with measurements on such contacts. Against published electron barriers of 13 contacts on GaN and AlN, it was 1.16 eV off (root mean square), though studies of n-type and p-type layers differ by more than that among themselves. Within one study, the difference between two contacts was 1.00 eV off, which is worse than the 0.42 eV of predicting none. AlGaN₂, BN, most compounds and interface energies are unchecked. That comparison came before the search was made to favour stoichiometric faces, and a rerun of most of its cases was still worse than predicting none. The calculated gaps of GaN and AlN are 3.15 and 5.61 eV, against a measured 3.43 (Liu et al., MRS Proceedings) and 6.02 (Physical Review B 82, 075208, 2010). So these values are this method's, and aren't known to be a real contact's.", "properties": {}}, "notes": ["across this face the ordered alloy is a stack of pure planes, and each face is tried with only three of its four endings, so which parent compound's layer the contact meets, and a surplus of up to a plane, needn't be a preference", "on this polar face the barrier is rough, as the potential's slope in the semiconductor's middle is followed in a straight line to the face", "every interface is clean and at 0 K; the search lets the outer 3 to 4 Å of each crystal mix, which for a reactive metal can take up most or all of the contact, as that may be only 11 Å thick", "the search is short and can miss the lowest arrangement, and the barriers have no image lowering or band bending", "the k-mesh is shifted to leave out the zone's centre, so states at a band's very edge aren't sampled; a negative barrier means that the Fermi level lies in the band, and its size is rough", "VASP supplied the band edges' small steps from the k-mesh to the true extrema, and the spin–orbit shift", "the two mixed elements' chemical potentials differ as the energies of formation of AlN and GaN do, or as nearly as the contact allows", "in choosing the cells, any more or less N than a stoichiometric face has was priced at whichever end of the semiconductor's range of chemical potentials favours it least", "AlGaN₂ is an ordered crystal, which stands for the alloy with equal parts", "the search could add or remove outer atoms, so the element that meets the contact needn't be the one that usually ends this face"], "electron_barrier_eV": 1.98, "hole_barrier_eV": 2.2, "hse06_band_gap_eV": 4.18, "interface_energy_J_per_m2": 1.99, "interface_energy_with_no_reservoir_J_per_m2": 2.08, "values_are": "means over the cells", "cells_without_a_result": 0, "barrier_standard_error_eV": 0.28, "barrier_standard_error_is": "from these cells' scatter", "chemical_potentials_against_the_elements_eV": {"Al": -2.6, "Ga": -0.65, "N": -0.65, "Zr": -1.72, "Pd": -0.57}, "cells": [{"contact_face": "(0001)", "contact_strains_percent": [-3.5, -3.5], "area_angstrom2": 25.7, "formula": "Al14Ga13N27Pd18Zr6", "electron_barrier_eV": 1.7, "hole_barrier_eV": 2.48, "interface_energy_J_per_m2": 1.76, "rough_electron_barrier_at_the_opposite_face_eV": 1.95, "k_mesh": [6, 6, 1], "largest_force_eV_per_angstrom": 0.024, "relaxation_settled": true, "thickest_mixed_layer_angstrom": 0.0, "contact_atoms": 24, "contact_atoms_over_3.6_angstrom_from_the_semiconductors": 16, "structure_from_the_learned_potential": {"lattice_angstrom": [[4.718, 2.724, 0.0], [-4.718, 2.724, 0.0], [-1.552, 0.841, 37.619]], "species": ["Pd", "Pd", "Pd", "Zr", "Pd", "Pd", "Pd", "Zr", "N", "Ga", "Al", "Al", "N", "N", "Ga", "Ga", "N", "N", "N", "Ga", "Al", "Al", "Al", "N", "N", "N", "Ga", "Ga", "Ga", "N", "N", "N", "Al", "Al", "Al", "N", "N", "N", "Ga", "Ga", "Ga", "N", "N", "N", "Al", "Al", "Al", "N", "N", "N", "Ga", "Ga", "Ga", "N", "N", "N", "Al", "Al", "Al", "N", "N", "N", "Zr", "Pd", "Pd", "Pd", "Pd", "Pd", "Pd", "Zr", "Zr", "Pd", "Pd", "Pd", "Pd", "Pd", "Pd", "Zr"], "cartesian_positions_angstrom": [[-0.796, 2.35, -15.412], [1.525, 3.696, -15.41], [-0.8, 5.029, -15.408], [-3.171, 3.695, -15.352], [-1.566, 3.704, -12.946], [0.758, 2.346, -12.929], [0.767, 5.037, -12.93], [3.131, 3.689, -13.179], [3.146, 3.59, -10.037], [-1.584, 2.782, -10.566], [-4.664, 2.708, -10.489], [1.536, 2.682, -10.491], [0.04, 3.65, -9.869], [1.539, 0.925, -9.837], [0.003, 3.631, -7.905], [-3.145, 3.631, -7.891], [-1.569, 2.709, -7.289], [1.584, 2.732, -7.28], [-0.013, 5.451, -7.281], [-1.572, 0.906, -7.958], [-1.57, 2.717, -5.377], [-0.004, 0.001, -5.374], [1.579, 2.728, -5.373], [-3.144, 3.63, -4.822], [-1.572, 0.907, -4.81], [-0.0, 3.631, -4.82], [-3.145, 3.632, -2.846], [-1.573, 0.908, -2.846], [0.0, 3.632, -2.846], [-1.573, 2.724, -2.178], [0.0, 0.0, -2.178], [1.573, 2.724, -2.178], [-1.573, 2.724, -0.286], [0.0, 0.0, -0.286], [1.573, 2.724, -0.286], [-3.145, 3.632, 0.286], [-1.573, 0.908, 0.286], [0.0, 3.632, 0.286], [-3.145, 3.632, 2.252], [-1.573, 0.908, 2.252], [0.0, 3.632, 2.252], [-1.573, 2.724, 2.919], [0.0, 0.0, 2.919], [1.573, 2.724, 2.919], [-1.572, 2.725, 4.806], [0.001, -0.0, 4.806], [1.575, 2.725, 4.806], [-3.147, 3.633, 5.393], [-1.57, 0.909, 5.393], [0.0, 3.629, 5.393], [-0.0, 3.623, 7.341], [1.564, 0.914, 7.341], [-1.564, 0.914, 7.341], [-1.588, 2.734, 8.025], [0.0, 5.432, 8.025], [1.587, 2.734, 8.026], [0.002, 5.358, 9.896], [-1.651, 2.77, 9.897], [1.652, 2.772, 9.898], [-1.486, 0.958, 10.515], [0.0, 3.534, 10.517], [1.487, 0.959, 10.518], [-0.001, 1.815, 12.09], [-2.412, 3.216, 12.771], [-0.009, 4.478, 12.775], [2.414, 3.205, 12.776], [-0.813, 3.149, 15.022], [1.558, 1.842, 15.022], [3.958, 3.168, 15.028], [1.566, 4.536, 15.132], [-1.58, 4.533, 17.32], [0.761, 3.153, 17.45], [-1.552, 1.806, 17.452], [0.77, 0.477, 17.453], [3.927, 3.174, 19.832], [1.567, 1.81, 19.83], [-0.791, 3.171, 19.833], [1.567, 4.533, 19.795]]}, "structure_relaxed_in_r2scan": {"lattice_angstrom": [[4.718, 2.724, 0.0], [-4.718, 2.724, 0.0], [-1.548, 0.846, 37.522]], "species": ["Pd", "Pd", "Pd", "Zr", "Pd", "Pd", "Pd", "Zr", "N", "Ga", "Al", "Al", "N", "N", "Ga", "Ga", "N", "N", "N", "Ga", "Al", "Al", "Al", "N", "N", "N", "Ga", "Ga", "Ga", "N", "N", "N", "Al", "Al", "Al", "N", "N", "N", "Ga", "Ga", "Ga", "N", "N", "N", "Al", "Al", "Al", "N", "N", "N", "Ga", "Ga", "Ga", "N", "N", "N", "Al", "Al", "Al", "N", "N", "N", "Zr", "Pd", "Pd", "Pd", "Pd", "Pd", "Pd", "Zr", "Zr", "Pd", "Pd", "Pd", "Pd", "Pd", "Pd", "Zr"], "cartesian_positions_angstrom": [[-0.801, 2.353, -15.409], [1.517, 3.699, -15.412], [-0.807, 5.027, -15.403], [-3.181, 3.698, -15.301], [-1.578, 3.687, -12.958], [0.754, 2.36, -12.946], [0.737, 5.035, -12.958], [3.12, 3.691, -13.134], [3.143, 3.586, -10.043], [-1.571, 2.795, -10.592], [-4.66, 2.691, -10.509], [1.513, 2.683, -10.508], [0.036, 3.65, -9.837], [1.539, 0.923, -9.842], [0.002, 3.634, -7.91], [-3.146, 3.632, -7.913], [-1.572, 2.706, -7.282], [1.59, 2.733, -7.271], [-0.016, 5.459, -7.271], [-1.573, 0.907, -7.989], [-1.573, 2.716, -5.384], [-0.006, 0.004, -5.38], [1.58, 2.728, -5.38], [-3.144, 3.632, -4.811], [-1.572, 0.909, -4.798], [-0.001, 3.632, -4.811], [-3.145, 3.632, -2.846], [-1.573, 0.908, -2.846], [0.0, 3.632, -2.846], [-1.573, 2.724, -2.178], [0.0, 0.0, -2.178], [1.573, 2.724, -2.178], [-1.573, 2.724, -0.286], [0.0, 0.0, -0.286], [1.573, 2.724, -0.286], [-3.145, 3.632, 0.286], [-1.573, 0.908, 0.286], [0.0, 3.632, 0.286], [-3.145, 3.632, 2.252], [-1.573, 0.908, 2.252], [0.0, 3.632, 2.252], [-1.573, 2.724, 2.919], [0.0, 0.0, 2.919], [1.573, 2.724, 2.919], [-1.574, 2.724, 4.811], [0.0, -0.001, 4.811], [1.573, 2.724, 4.811], [-3.148, 3.633, 5.386], [-1.571, 0.908, 5.386], [-0.0, 3.629, 5.386], [-0.0, 3.622, 7.346], [1.565, 0.911, 7.346], [-1.565, 0.911, 7.346], [-1.585, 2.73, 8.006], [0.0, 5.432, 8.007], [1.585, 2.73, 8.007], [-0.0, 5.368, 9.9], [-1.644, 2.763, 9.898], [1.642, 2.764, 9.9], [-1.5, 0.951, 10.484], [0.0, 3.547, 10.485], [1.498, 0.948, 10.487], [-0.006, 1.824, 12.137], [-2.432, 3.232, 12.727], [-0.009, 4.463, 12.733], [2.43, 3.224, 12.734], [-0.812, 3.15, 14.973], [1.554, 1.848, 14.979], [3.958, 3.176, 14.979], [1.565, 4.543, 15.06], [-1.576, 4.542, 17.306], [0.764, 3.155, 17.391], [-1.549, 1.816, 17.392], [0.768, 0.484, 17.393], [3.925, 3.181, 19.754], [1.566, 1.817, 19.756], [-0.791, 3.18, 19.75], [1.568, 4.542, 19.74]]}}, {"contact_face": "(10-10)", "contact_strains_percent": [1.7, -3.5], "area_angstrom2": 51.4, "formula": "Al30Ga24N54Pd40Zr14", "electron_barrier_eV": 2.26, "hole_barrier_eV": 1.92, "interface_energy_J_per_m2": 2.23, "rough_electron_barrier_at_the_opposite_face_eV": 1.3, "k_mesh": [6, 4, 1], "largest_force_eV_per_angstrom": 0.081, "relaxation_settled": true, "thickest_mixed_layer_angstrom": 0.0, "contact_atoms": 54, "contact_atoms_over_3.6_angstrom_from_the_semiconductors": 40, "structure_from_the_learned_potential": {"lattice_angstrom": [[4.718, 2.724, 0.0], [-4.718, 8.172, 0.0], [0.625, 3.986, 40.32]], "species": ["Pd", "Zr", "Pd", "Pd", "Pd", "Pd", "Zr", "Zr", "Pd", "Pd", "Al", "N", "N", "Al", "Al", "Al", "N", "N", "Al", "Al", "N", "N", "Ga", "N", "N", "Ga", "Ga", "N", "Ga", "N", "N", "N", "Ga", "Ga", "Al", "Al", "Al", "Al", "Al", "Al", "N", "N", "N", "N", "N", "N", "Ga", "Ga", "Ga", "Ga", "Ga", "Ga", "N", "N", "N", "N", "N", "N", "Al", "Al", "Al", "Al", "Al", "Al", "N", "N", "N", "N", "N", "N", "Ga", "Ga", "Ga", "Ga", "Ga", "Ga", "N", "N", "N", "N", "N", "N", "Al", "Al", "Al", "Al", "Al", "Al", "N", "N", "N", "N", "N", "N", "Ga", "Ga", "Ga", "Ga", "Ga", "Ga", "N", "N", "N", "N", "N", "N", "Al", "Al", "Al", "Al", "Al", "Al", "N", "N", "N", "N", "N", "N", "Pd", "Pd", "Zr", "Zr", "Zr", "Pd", "Pd", "Pd", "Pd", "Pd", "Pd", "Pd", "Zr", "Pd", "Pd", "Pd", "Zr", "Zr", "Pd", "Pd", "Pd", "Pd", "Zr", "Pd", "Pd", "Pd", "Pd", "Pd", "Pd", "Zr", "Pd", "Pd", "Zr", "Zr", "Pd", "Pd", "Pd", "Pd", "Zr", "Pd", "Pd", "Pd", "Pd", "Pd"], "cartesian_positions_angstrom": [[-3.018, 9.135, -14.96], [-0.666, 10.49, -14.814], [-1.924, 4.322, -13.884], [0.478, 5.707, -13.729], [2.808, 4.422, -13.005], [0.523, 8.371, -13.01], [-1.863, 7.021, -13.282], [0.448, 3.02, -13.291], [-4.162, 8.478, -12.546], [-1.83, 9.829, -12.415], [0.043, 5.468, -10.735], [-1.569, 6.368, -10.139], [0.016, 3.624, -10.134], [3.133, 5.37, -10.586], [1.5, 8.195, -10.587], [-0.043, 10.869, -10.254], [-3.156, 9.071, -9.764], [1.584, 6.36, -10.04], [1.656, 2.682, -10.413], [-1.564, 8.259, -10.414], [3.133, 3.649, -9.767], [0.012, 9.057, -9.767], [1.576, 6.356, -8.021], [1.541, 2.744, -7.262], [-1.571, 8.132, -7.263], [3.136, 3.648, -7.83], [0.01, 9.061, -7.83], [0.008, 5.45, -7.362], [1.573, 0.907, -7.809], [3.145, 5.489, -7.306], [1.609, 8.149, -7.308], [-0.011, 10.888, -7.225], [-0.004, 3.636, -7.996], [-1.569, 6.347, -7.996], [1.59, 8.158, -5.386], [-1.567, 8.152, -5.356], [3.144, 5.467, -5.386], [0.003, 5.448, -5.411], [-0.003, -0.002, -5.337], [1.558, 2.735, -5.356], [0.01, 9.067, -4.822], [-3.139, 9.081, -4.814], [1.565, 6.35, -4.831], [-1.566, 6.341, -4.822], [3.139, 3.644, -4.822], [-0.008, 3.644, -4.821], [0.0, 9.08, -2.846], [-3.145, 9.08, -2.846], [1.573, 6.356, -2.846], [-1.573, 6.356, -2.846], [3.145, 3.632, -2.846], [0.0, 3.632, -2.846], [1.573, 8.172, -2.178], [-1.573, 8.172, -2.178], [3.145, 5.448, -2.178], [0.0, 5.448, -2.178], [0.0, 0.0, -2.178], [1.573, 2.724, -2.178], [1.573, 8.172, -0.286], [-1.573, 8.172, -0.286], [3.145, 5.448, -0.286], [0.0, 5.448, -0.286], [0.0, 0.0, -0.286], [1.573, 2.724, -0.286], [0.0, 9.08, 0.286], [-3.145, 9.08, 0.286], [1.573, 6.356, 0.286], [-1.573, 6.356, 0.286], [3.145, 3.632, 0.286], [0.0, 3.632, 0.286], [0.0, 9.08, 2.252], [-3.145, 9.08, 2.252], [1.573, 6.356, 2.252], [-1.573, 6.356, 2.252], [3.145, 3.632, 2.252], [0.0, 3.632, 2.252], [1.573, 8.172, 2.919], [-1.573, 8.172, 2.919], [3.145, 5.448, 2.919], [0.0, 5.448, 2.919], [0.0, 0.0, 2.919], [1.573, 2.724, 2.919], [1.574, 8.173, 4.811], [-1.574, 8.171, 4.807], [3.146, 5.448, 4.806], [0.001, 5.451, 4.814], [0.002, 0.0, 4.812], [1.577, 2.723, 4.814], [-0.005, 9.077, 5.39], [-3.143, 9.075, 5.397], [1.577, 6.359, 5.39], [-1.576, 6.361, 5.395], [3.15, 3.633, 5.391], [-0.001, 3.63, 5.375], [-0.012, 3.625, 7.325], [-0.009, 9.075, 7.344], [1.587, 6.362, 7.351], [3.156, 3.641, 7.352], [-1.579, 6.367, 7.356], [-3.14, 9.071, 7.358], [0.001, 5.445, 7.971], [1.569, 2.728, 7.976], [3.149, 5.451, 8.035], [-3.157, 5.464, 8.023], [-4.711, 8.155, 8.023], [-1.568, 8.175, 8.069], [0.056, 5.408, 9.833], [1.564, 2.794, 9.839], [1.553, 8.165, 9.908], [-0.016, 10.881, 9.909], [-1.544, 2.74, 9.965], [-1.588, 8.162, 9.968], [1.567, 6.367, 10.396], [3.152, 3.621, 10.399], [0.016, 3.646, 10.521], [-1.554, 6.316, 10.48], [1.547, 0.942, 10.48], [-0.011, 9.072, 10.614], [1.244, 6.773, 12.472], [3.351, 3.126, 12.471], [-1.242, 5.6, 12.448], [1.099, 1.546, 12.457], [-0.044, 9.045, 12.792], [1.09, 4.246, 13.324], [-1.25, 2.896, 13.361], [-2.425, 7.66, 13.899], [2.348, 2.154, 14.851], [-0.089, 6.371, 14.854], [-2.476, 4.993, 14.868], [-0.041, 0.775, 14.867], [-0.066, 3.576, 15.64], [2.286, 4.926, 15.694], [-3.59, 6.983, 16.436], [-1.257, 8.331, 16.431], [3.484, 2.864, 17.302], [1.1, 6.994, 17.3], [-1.246, 5.616, 17.309], [1.115, 1.527, 17.308], [1.098, 4.241, 18.16], [-1.232, 2.897, 18.156], [-2.429, 7.655, 18.855], [-0.069, 9.017, 18.986], [-0.063, 0.841, 19.776], [-2.429, 4.94, 19.775], [2.298, 2.2, 19.778], [-0.071, 6.305, 19.777], [-0.065, 3.57, 20.558], [2.294, 4.933, 20.584], [-1.231, 8.345, 21.425], [-3.624, 6.963, 21.417], [1.118, 1.507, 22.198], [-1.257, 5.622, 22.196], [1.105, 6.987, 22.249], [3.477, 2.875, 22.251], [-1.245, 2.887, 23.023], [1.126, 4.257, 23.035], [-0.077, 9.01, 23.983], [-2.446, 7.643, 23.981], [2.289, 2.193, 24.709], [-0.08, 6.296, 24.706], [-0.056, 0.834, 24.725], [-2.426, 4.945, 24.722]]}, "structure_relaxed_in_r2scan": {"lattice_angstrom": [[4.718, 2.724, 0.0], [-4.718, 8.172, 0.0], [0.454, 3.877, 40.32]], "species": ["Pd", "Zr", "Pd", "Pd", "Pd", "Pd", "Zr", "Zr", "Pd", "Pd", "Al", "N", "N", "Al", "Al", "Al", "N", "N", "Al", "Al", "N", "N", "Ga", "N", "N", "Ga", "Ga", "N", "Ga", "N", "N", "N", "Ga", "Ga", "Al", "Al", "Al", "Al", "Al", "Al", "N", "N", "N", "N", "N", "N", "Ga", "Ga", "Ga", "Ga", "Ga", "Ga", "N", "N", "N", "N", "N", "N", "Al", "Al", "Al", "Al", "Al", "Al", "N", "N", "N", "N", "N", "N", "Ga", "Ga", "Ga", "Ga", "Ga", "Ga", "N", "N", "N", "N", "N", "N", "Al", "Al", "Al", "Al", "Al", "Al", "N", "N", "N", "N", "N", "N", "Ga", "Ga", "Ga", "Ga", "Ga", "Ga", "N", "N", "N", "N", "N", "N", "Al", "Al", "Al", "Al", "Al", "Al", "N", "N", "N", "N", "N", "N", "Pd", "Pd", "Zr", "Zr", "Zr", "Pd", "Pd", "Pd", "Pd", "Pd", "Pd", "Pd", "Zr", "Pd", "Pd", "Pd", "Zr", "Zr", "Pd", "Pd", "Pd", "Pd", "Zr", "Pd", "Pd", "Pd", "Pd", "Pd", "Pd", "Zr", "Pd", "Pd", "Zr", "Zr", "Pd", "Pd", "Pd", "Pd", "Zr", "Pd", "Pd", "Pd", "Pd", "Pd"], "cartesian_positions_angstrom": [[-2.85, 9.246, -14.951], [-0.499, 10.603, -14.777], [-1.76, 4.427, -13.931], [0.648, 5.818, -13.769], [2.992, 4.532, -13.073], [0.706, 8.491, -13.074], [-1.705, 7.162, -13.279], [0.636, 3.108, -13.28], [-4.002, 8.581, -12.51], [-1.655, 9.937, -12.403], [0.021, 5.458, -10.681], [-1.585, 6.36, -10.107], [-0.001, 3.617, -10.107], [3.126, 5.348, -10.624], [1.478, 8.203, -10.624], [-0.064, 10.858, -10.293], [-3.198, 9.048, -9.715], [1.578, 6.357, -10.045], [1.629, 2.628, -10.428], [-1.626, 8.266, -10.428], [3.107, 3.631, -9.778], [-0.019, 9.045, -9.778], [1.573, 6.355, -8.043], [1.527, 2.74, -7.25], [-1.581, 8.123, -7.25], [3.122, 3.637, -7.858], [-0.007, 9.056, -7.858], [-0.002, 5.446, -7.365], [1.55, 0.894, -7.804], [3.138, 5.48, -7.305], [1.598, 8.148, -7.305], [-0.035, 10.875, -7.208], [-0.012, 3.627, -8.019], [-1.582, 6.346, -8.019], [1.582, 8.156, -5.396], [-1.575, 8.146, -5.36], [3.137, 5.463, -5.396], [-0.004, 5.445, -5.425], [-0.016, -0.01, -5.338], [1.55, 2.734, -5.36], [0.002, 9.062, -4.809], [-3.147, 9.078, -4.806], [1.559, 6.348, -4.826], [-1.572, 6.336, -4.814], [3.131, 3.642, -4.809], [-0.016, 3.642, -4.814], [0.0, 9.08, -2.846], [-3.145, 9.08, -2.846], [1.573, 6.356, -2.846], [-1.573, 6.356, -2.846], [3.145, 3.632, -2.846], [0.0, 3.632, -2.846], [1.573, 8.172, -2.178], [-1.573, 8.172, -2.178], [3.145, 5.448, -2.178], [0.0, 5.448, -2.178], [0.0, 0.0, -2.178], [1.573, 2.724, -2.178], [1.573, 8.172, -0.286], [-1.573, 8.172, -0.286], [3.145, 5.448, -0.286], [0.0, 5.448, -0.286], [0.0, 0.0, -0.286], [1.573, 2.724, -0.286], [0.0, 9.08, 0.286], [-3.145, 9.08, 0.286], [1.573, 6.356, 0.286], [-1.573, 6.356, 0.286], [3.145, 3.632, 0.286], [0.0, 3.632, 0.286], [0.0, 9.08, 2.252], [-3.145, 9.08, 2.252], [1.573, 6.356, 2.252], [-1.573, 6.356, 2.252], [3.145, 3.632, 2.252], [0.0, 3.632, 2.252], [1.573, 8.172, 2.919], [-1.573, 8.172, 2.919], [3.145, 5.448, 2.919], [0.0, 5.448, 2.919], [0.0, 0.0, 2.919], [1.573, 2.724, 2.919], [1.574, 8.172, 4.815], [-1.574, 8.171, 4.81], [3.146, 5.447, 4.811], [0.002, 5.45, 4.818], [0.002, -0.001, 4.816], [1.576, 2.722, 4.818], [-0.004, 9.076, 5.385], [-3.141, 9.074, 5.39], [1.577, 6.36, 5.384], [-1.575, 6.361, 5.389], [3.152, 3.632, 5.385], [-0.0, 3.63, 5.371], [-0.012, 3.622, 7.33], [-0.006, 9.074, 7.344], [1.587, 6.36, 7.351], [3.158, 3.637, 7.353], [-1.574, 6.367, 7.355], [-3.135, 9.069, 7.357], [0.002, 5.445, 7.962], [1.572, 2.723, 7.966], [3.147, 5.446, 8.019], [-3.151, 5.465, 8.009], [-4.704, 8.154, 8.011], [-1.564, 8.174, 8.063], [0.055, 5.404, 9.837], [1.564, 2.789, 9.843], [1.56, 8.156, 9.901], [-0.017, 10.885, 9.903], [-1.548, 2.734, 9.96], [-1.588, 8.158, 9.975], [1.563, 6.367, 10.389], [3.154, 3.612, 10.392], [0.012, 3.639, 10.475], [-1.55, 6.307, 10.481], [1.546, 0.945, 10.483], [-0.002, 9.073, 10.607], [1.237, 6.775, 12.469], [3.353, 3.112, 12.469], [-1.272, 5.658, 12.469], [1.135, 1.491, 12.476], [-0.023, 9.053, 12.751], [1.087, 4.243, 13.333], [-1.233, 2.904, 13.366], [-2.413, 7.668, 13.922], [2.34, 2.156, 14.855], [-0.093, 6.368, 14.853], [-2.474, 5.0, 14.862], [-0.036, 0.778, 14.864], [-0.062, 3.578, 15.66], [2.291, 4.936, 15.705], [-3.582, 6.992, 16.455], [-1.258, 8.334, 16.452], [3.491, 2.868, 17.295], [1.102, 7.007, 17.294], [-1.232, 5.604, 17.322], [1.109, 1.549, 17.322], [1.101, 4.247, 18.169], [-1.225, 2.904, 18.166], [-2.42, 7.662, 18.851], [-0.062, 9.023, 18.998], [-0.057, 0.846, 19.78], [-2.423, 4.944, 19.78], [2.302, 2.206, 19.781], [-0.066, 6.307, 19.781], [-0.06, 3.576, 20.558], [2.299, 4.938, 20.58], [-1.222, 8.353, 21.413], [-3.621, 6.968, 21.407], [1.129, 1.51, 22.21], [-1.255, 5.639, 22.209], [1.115, 6.989, 22.241], [3.483, 2.887, 22.241], [-1.244, 2.892, 23.033], [1.135, 4.266, 23.038], [-0.072, 9.017, 23.989], [-2.443, 7.648, 23.944], [2.287, 2.214, 24.689], [-0.066, 6.289, 24.688], [-0.052, 0.849, 24.709], [-2.418, 4.946, 24.709]]}}], "notes_on_the_results": {"notes": ["the search could add or remove atoms at the chemical potentials given, as if from a reservoir, and the interface energy includes what that gained; had the two crystals been their only source, with pure elements left over or the alloy's proportions shifted, the same cells would give 2.08 J/m², or less if those elements reacted in turn"]}, "run_times": ["structure search with the learned potential PET-MAD, 2 runs (78 to 162 atoms): 565 to 973 s each on 16 vCPUs (AMD EPYC).", "r²SCAN relaxation in our DFT code, 2 runs (78 to 162 atoms): 170 to 1,068 s each on 16 vCPUs (AMD EPYC).", "r²SCAN single point in our DFT code (78 atoms): 208 s on 16 vCPUs (AMD EPYC).", "r²SCAN single point in our DFT code (162 atoms): 320 s on 16 vCPUs (AMD EPYC)."]}